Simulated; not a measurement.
{"formula": "KHgPdF6", "space_group": "C2", "property": "Bader charges", "method": {"name": "r²SCAN, with Bader's analysis of the density", "program": "our DFT code", "known_error": "In our tests on over 100 crystals, our DFT code's and VASP's mean charges of an element differed by 0.01 e in the median, and by about 0.3 e at most, in perchlorates, where our DFT code's match a calculation with all the electrons."}, "notes": ["A Bader charge is not an oxidation state: in a salt it's usually smaller, and in an alloy it also counts how the atoms share the space.", "Our own script averages the atoms' charges, and gives any maximum of the density on a bond between two like atoms of a non-metal or metalloid to those atoms.", "The values leave out spin–orbit coupling.", "The remaining notes are on the crystal's structure and ground state.", "r²SCAN can choose the wrong magnetic order, or give one to a crystal that really has none."], "caution": "The crystal's structure or ground state is in some doubt; see the notes after the results.", "structure": {"cell": {"a": 6.085, "b": 9.732, "c": 5.4, "beta": 91.84}, "sites": [["K", "2a", 0, 0, 0], ["Hg", "2b", 0, 0.6773, 0.5], ["Pd", "2b", 0, 0.3311, 0.5], ["F", "4c", 0.1413, 0.4793, 0.6939], ["F", "4c", 0.1521, 0.1887, 0.6965], ["F", "4c", 0.2086, 0.8198, 0.7264]], "relaxed_in": "r²SCAN", "starting_structure": "a calculated one from the Alexandria database"}, "values": {"mean_charges_e": {"K": 0.92, "Hg": 1.32, "Pd": 1.61, "F": -0.64}, "mean_basin_volumes_Å3": {"K": 20.8, "Hg": 19.8, "Pd": 12.5, "F": 16.5}}, "ground_state": {"method": "r²SCAN", "program": "our DFT code", "energy_above_hull_meV_per_atom": 68, "magnetic_order": "ferromagnetic", "kind_of_order_is_decided_in_this_method": false}, "notes_on_the_results": {"notes": ["The basins leave out 5% of the cell, where the density is under 0.001 electrons per bohr³.", "The remaining notes are on the crystal's structure and ground state.", "The magnetic order is undecided, since the lowest states are too close to rank with confidence.", "Without a U, the gap in r²SCAN of a compound with moments on an open d shell can be several times too narrow."]}, "run_times": {"this_property": ["Our DFT code, r²SCAN single point with Bader charges (9 atoms, 240 k-points, spin-polarised): 58 s on 16 vCPUs (Intel Xeon)."]}}